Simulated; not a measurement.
{"formula": "BaAu4", "space_group": "C2/m", "property": "Mössbauer parameters", "of": {"nucleus": "197Au"}, "method": {"name": "r²SCAN", "program": "dft", "known_error": "Those of linear gold(I) were 11 to 38% too small, and those of square-planar gold(III) up to 1.9 mm/s off, most of all where the measured one is near zero."}, "notes": ["Spin–orbit coupling is left out, which can move the gradients at and beside Au. In our tests it moved some heavy elements' by next to nothing, and Bi's in Bi₂Se₃ by over half.", "Where the asymmetry is near 1, the signs and Vzz's axis say little.", "The line was fitted to shifts from −1.47 to +2.45 mm/s, so one outside that range may be further off."], "structure": {"cell": {"a": 7.379, "b": 6.669, "c": 6.054, "beta": 124.55}, "sites": [["Ba", "2a", 0, 0, 0], ["Au", "4h", 0, 0.2891, 0.5], ["Au", "4i", 0.3253, 0, 0.7414]], "relaxed_in": "r²SCAN", "starting_structure": "a calculated one from the Alexandria database"}, "values": {"sites": {"Au1": {"isomer_shift_mm_per_s": null, "quadrupole_splitting_mm_per_s": 2.03, "Vzz_1e21_V_per_m2": 17.3, "asymmetry": 0.82, "Vzz_axis": "at 57° to its shortest bond (to Au)"}, "Au2": {"isomer_shift_mm_per_s": null, "quadrupole_splitting_mm_per_s": -1.12, "Vzz_1e21_V_per_m2": -9.65, "asymmetry": 0.75, "Vzz_axis": "at 18° to its shortest bond (to Au)"}}}, "ground_state": {"method": "r²SCAN", "program": "dft", "energy_above_hull_meV_per_atom": 43, "magnetic_order": "none"}, "notes_on_the_results": {"notes": ["The parameters are for atoms at rest. Velocities are for the γ ray of 77.3 keV. The splitting has the sign of eQVzz, for the ground level's tabulated quadrupole moment Q of +547 mb (Stone, IAEA, INDC(NDS)-0833, 2021). A site's number counts its element's sites in the structure's order.", "At Au1 the isomer shift comes out as +3.31 mm/s.", "At Au2 the isomer shift comes out as +2.69 mm/s.", "By Löwdin's projections in the DFT code, Au1's d orbitals hold 9.77 electrons, and dxy + dx²−y² − (dxz + dyz)/2 − dz² is −0.01, with z along the axis of Vzz; Au2's d orbitals hold 9.76 electrons, and dxy + dx²−y² − (dxz + dyz)/2 − dz² is +0.01, with z along the axis of Vzz. These counts move charge from anions to cations, so they compare only between sites with like neighbours, and to about 0.03 electron. A positive imbalance makes Vzz more positive, but uneven p orbitals, which aren't counted, often outweigh it.", "The isomer shift is against a source in Pt, from the density at the nucleus by a straight line that is fitted to the measured shifts of 12 sites. It misses those by nearly a fifth of their range, so the shift isn't given as a value."]}, "run_times": {"this_property": ["r²SCAN single point with electric field gradients (5 atoms, 3,168 k-points): 3.6 min on 4 vCPUs (Intel Xeon).", "r²SCAN single point with electric field gradients on a coarser k-mesh as a check (5 atoms, 1,690 k-points): 95 s on 4 vCPUs (Intel Xeon).", "r²SCAN single point (5 atoms, 704 k-points): 65 s on 4 vCPUs (Intel Xeon).", "Together these used 25 vCPU-minutes."]}}